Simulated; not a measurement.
{"formula": "ScSe2", "space_group": "C2/m", "property": "point defect", "of": {"defect": "interstitial H"}, "method": {"name": "HSE06 supercell at one k-point, with the atoms held where r²SCAN left them after a search in PBEsol, and corrected for its size", "program": "VASP 6.6.1, with our DFT code for the band gap and the permittivities, and pydefect 0.10.1 for the correction", "known_error": "Hydrogen's levels were 0.09 eV from measured ones on average in eight semiconductors."}, "notes": ["Charges from +1 to −1 were calculated, in a supercell of 48 atoms whose images lie 9.5 Å apart. There, at one mean-value k-point, away from Γ, VASP relaxed 13 defect structures with PBEsol, and then, with r²SCAN, the best at each charge that the defect held. A relaxation stops, often at its first step in the second functional, once it is predicted to gain under 4 meV more in the first or 8 meV in the second, and that gain is counted. One that runs out of steps may have up to 50 meV left. The size correction (after Kumagai and Oba) uses a static permittivity of 12 to 24 by axis.", "Only its likeliest places were calculated, so a lower one may have been missed. Only the nearest neighbours are listed, so longer bonds may be left out.", "A shallow level's depth isn't the hybrid's own, since the model takes its mass and permittivity from the study in r²SCAN."], "caution": "The crystal's structure or ground state is in some doubt; see the notes after the results.", "structure": {"cell": {"a": 14.258, "b": 3.891, "c": 5.368, "beta": 99.61}, "sites": [["Sc", "4i", 0.1761, 0, 0.2168], ["Se", "4i", 0.1872, 0, 0.7228], ["Se", "4i", 0.459, 0, 0.7884]], "relaxed_in": "r²SCAN", "starting_structure": "a calculated one from the Alexandria database"}, "values": {"host_band_gap_eV": 0.9, "stable_charges": [1, 0], "transition_levels": [{"charges": "+1/0", "above_valence_band_eV": 0.88, "below_conduction_band_eV": 0.02, "kind": "shallow donor"}]}, "ground_state": {"method": "r²SCAN", "program": "our DFT code", "energy_above_hull_meV_per_atom": 58, "magnetic_order": "none"}, "notes_on_the_results": {"notes": ["VASP then ran HSE06 on four of the defect's structures and on the perfect cell, with the atoms held. Those are the states that were stable in r²SCAN or might become so, and the hybrid hasn't tested any other charge. The valence-band top is the perfect cell's highest level, moved by r²SCAN's step from its k-point to the true top, and the gap of 0.9 eV is HSE06's by our DFT code.", "As the Fermi level rises through the gap, the defect's charge goes from +1 to 0. (+1/0) is shallow: no deeper state of its electron was found, and a hydrogen-like model with a calculated band mass of 0.5 free-electron masses binds it by roughly 0.023 eV. No negative state was found to be stable in the gap (though −1 misses by only 0.02 eV).", "Counting from the valence-band top, the study from r²SCAN's energies, in the same gap, has (+1/0) shallow, about 0.023 eV from the conduction-band bottom by a hydrogen-like model.", "At a charge of +1, it has 1 Se at 1.50 Å.", "In r²SCAN the lowest state at a charge of −1 came from the proton's own structure, and lies 0.30 eV below the best from the other starting structures. From +1 to that state the H stays bonded to Se, and the highest filled orbital then has its largest share, 6%, on one Sc.", "The remaining notes are on the crystal's structure and ground state.", "In r²SCAN, a gap as narrow as this crystal's is often half the real one, or less."]}, "run_times": {"this_property": ["Our DFT code, r²SCAN single point (6 atoms, 72 k-points): 6 s on 4 vCPUs (AMD EPYC).", "Our DFT code, HSE06 single point with band energies (6 atoms, 135 k-points, bands at 6 k-points): 2.0 min on 16 vCPUs (AMD EPYC).", "Our DFT code, r²SCAN single point with band energies (6 atoms, 144 k-points, bands at 4 k-points): 7 s on 4 vCPUs (AMD EPYC).", "Our DFT code, r²SCAN DFPT Γ-point phonons, permittivity and Born charges with their ground state (6 atoms, 162 k-points, further k-points of its own for the field's response): 33 s on 16 vCPUs (AMD EPYC).", "pydefect, finite-size charge corrections, 17 runs: 2 to 3 s each on 4 vCPUs (AMD EPYC), summing to 39 s.", "Its runs, timed or not, include those on the perfect crystal, and the semilocal search for the defect's structures."]}}